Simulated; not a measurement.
{"formula": "ErP5O14", "space_group": "C2/c", "property": "Bader charges", "method": {"name": "r²SCAN, with Bader's analysis of the density", "program": "our DFT code", "known_error": "In our tests on ten compounds of lanthanides with 4f in the core, our DFT code's charge on the lanthanide was 0.03 to 0.08 e higher than VASP's, and no other element's differed by more."}, "notes": ["Sites are numbered by element in the order of the structure's list, and are given only where an element's atoms differ by 0.05 e or more.", "A Bader charge is not an oxidation state: in a salt it's usually smaller, and in an alloy it also counts how the atoms share the space.", "Our own script averages the atoms' charges, and gives any maximum of the density on a bond between two like atoms of a non-metal or metalloid to those atoms.", "The remaining notes are on the crystal's structure and ground state.", "Er is calculated as trivalent, with its 4f electrons held in the core, so their moment and levels are left out. Its PAW file is pslibrary's, regenerated with an added f projector that was set by agreement with VASP.", "The gap in r²SCAN is usually too narrow, but the 4f levels that are left out, above all Pr's and Tb's, can really lie inside a wide gap, and make the real one narrower still."], "values": {"mean_charges_e": {"Er": 2.4, "P": 3.88, "O": -1.56}, "charges_of_unlike_sites_e": {"O1": -1.54, "O2": -1.54, "O3": -1.55, "O4": -1.6, "O5": -1.52, "O6": -1.59, "O7": -1.52, "O8": -1.53, "O9": -1.53, "O10": -1.52, "O11": -1.59, "O12": -1.6, "O13": -1.6, "O14": -1.59}, "mean_basin_volumes_Å3": {"Er": 12.1, "P": 2.9, "O": 16.0}}, "structure": {"cell": {"a": 12.867, "b": 12.748, "c": 12.387, "beta": 91.37}, "sites": [["Er", "4e", 0, 0.0194, 0.25], ["Er", "4e", 0, 0.4684, 0.25], ["P", "8f", 0.0242, 0.35, 0.5337], ["P", "8f", 0.1453, 0.0339, 0.9993], ["P", "8f", 0.1492, 0.1686, 0.6031], ["P", "8f", 0.1757, 0.2478, 0.2604], ["P", "8f", 0.1827, 0.3642, 0.8907], ["O", "8f", 0.0246, 0.4, 0.4269], ["O", "8f", 0.06, 0.4043, 0.6338], ["O", "8f", 0.0771, 0.0653, 0.0883], ["O", "8f", 0.0861, 0.2407, 0.5225], ["O", "8f", 0.09, 0.1283, 0.6934], ["O", "8f", 0.0916, 0.3025, 0.9437], ["O", "8f", 0.111, 0.0385, 0.8856], ["O", "8f", 0.114, 0.154, 0.2852], ["O", "8f", 0.1264, 0.3486, 0.2314], ["O", "8f", 0.1528, 0.4528, 0.8216], ["O", "8f", 0.1933, 0.0826, 0.5259], ["O", "8f", 0.2434, 0.274, 0.8352], ["O", "8f", 0.2455, 0.2372, 0.636], ["O", "8f", 0.2495, 0.3972, 0.9929]], "relaxed_in": "r²SCAN", "starting_structure": "a calculated one from the Materials Project"}, "ground_state": {"method": "r²SCAN", "program": "our DFT code", "energy_above_hull_meV_per_atom": 0, "magnetic_order_without_4f_moments": "none"}, "run_times": {"this_property": ["Our DFT code, r²SCAN single point with Bader charges (80 atoms, 36 k-points): 72 s on 16 vCPUs (Intel Xeon)."]}}